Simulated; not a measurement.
{"formula": "YNbCo4B4", "space_group": "P4/mmm", "property": "Bader charges", "method": {"name": "r²SCAN, with Bader's analysis of the density", "program": "our DFT code", "known_error": "In our tests on over 100 crystals, our DFT code's and VASP's mean charges of an element differed by 0.01 e in the median, and by about 0.3 e at most, in perchlorates, where our DFT code's match a calculation with all the electrons."}, "notes": ["Sites are numbered by element in the order of the structure's list, and are given only where an element's atoms differ by 0.05 e or more.", "A Bader charge is not an oxidation state: in a salt it's usually smaller, and in an alloy it also counts how the atoms share the space.", "Our own script averages the atoms' charges, and gives any maximum of the density on a bond between two like atoms of a non-metal or metalloid to those atoms.", "Electrons between the atoms, as in an electride, count as an atom's unless the density has a maximum there.", "The remaining notes are on the crystal's structure and ground state.", "r²SCAN puts the magnetic metals Cr, Fe and Co too low in energy beside many of their compounds, so one that has been made can seem unstable, most of all where that element is among its competing phases."], "structure": {"cell": {"a": 3.457, "c": 8.884}, "sites": [["Y", "1a", 0, 0, 0], ["Nb", "1d", 0.5, 0.5, 0.5], ["Co", "4i", 0, 0.5, 0.2686], ["B", "2g", 0, 0, 0.3943], ["B", "2h", 0.5, 0.5, 0.1617]], "relaxed_in": "r²SCAN", "starting_structure": "a calculated one, made by putting other elements into a structure from the Materials Project or the Crystallography Open Database and relaxing it with the learned potential PET-OMat"}, "values": {"mean_charges_e": {"Y": 1.75, "Nb": 1.59, "Co": -0.22, "B": -0.62}, "charges_of_unlike_sites_e": {"B1": -0.57, "B2": -0.67}, "mean_basin_volumes_Å3": {"Y": 13.6, "Nb": 11.9, "Co": 10.6, "B": 9.6}}, "ground_state": {"method": "r²SCAN", "program": "our DFT code", "energy_above_hull_meV_per_atom": 42, "magnetic_order": "none"}, "run_times": {"this_property": ["Our DFT code, r²SCAN single point with Bader charges (10 atoms, 784 k-points): 29 s on 4 vCPUs (AMD EPYC)."]}}